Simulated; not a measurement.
{"formula": "LiSr2InGe2", "space_group": "Pnma", "property": "orbital make-up of the electronic states", "method": {"name": "r²SCAN, with Löwdin's projections of the states", "program": "our DFT code", "known_error": "In our tests on 61 crystals, our DFT code and VASP agreed within 0.05 eV on a centre and 1 point on a share nine times in ten, but another choice of orbitals often changes a share by 10 to 60% of itself, and typically moves a centre by 0.1 eV, or by 0.3 for an early metal's d and 0.7 for a metal's p."}, "notes": ["Our DFT code projects the states on free atoms' orbitals, made orthogonal by Löwdin's method, and our own script averages over energy, so counts and shares are approximate.", "A shell's centre is the mean energy of the middle 80% of its filled states, over all its element's atoms, and its marks are the means around their 10% and 90% points. Its count includes its share of the bonds, so a formally empty shell has one too.", "Energies are from the Fermi level, and states are counted down to −17 eV. A shell may have gaps between its marks, so its centre is a mean and needn't be a level. Weight in a distant band can pull a mark far out, and the centre too.", "Densities of states are of both spins, and are converged to about 5%, except beside narrow peaks and in dips. Those at the Fermi level are averaged over about 0.1 eV, so beside a steep edge they take in its tail.", "The rest of the states lies in shells that aren't named, such as most elements' outer s, or in no orbital, as between the atoms. Most metals' empty p shells aren't projected on, so their neighbours' counts and shares take in part of that weight.", "The empty d shell of Sr is projected on for the shares, and not for the counts.", "The d shell of Sr is wide enough to take in part of the neighbours' states, so its weight at the Fermi level can be too high.", "These states are calculated without spin–orbit coupling, which would split In 5p."], "caution": "The crystal's structure or ground state is in some doubt; see the notes after the results.", "structure": {"cell": {"a": 7.513, "b": 4.618, "c": 17.476}, "sites": [["Li", "4c", 0.0159, 0.25, 0.0669], ["Sr", "4c", 0.1561, 0.25, 0.5606], ["Sr", "4c", 0.4983, 0.25, 0.7218], ["In", "4c", 0.1688, 0.25, 0.3459], ["Ge", "4c", 0.2232, 0.25, 0.9335], ["Ge", "4c", 0.2892, 0.25, 0.1863]], "relaxed_in": "r²SCAN", "starting_structure": "a measured one from the Crystallography Open Database"}, "values": {"filled_shells": {"In 5s": {"electrons_per_atom": 1.2, "centre_eV": -6.19, "lower_mark_eV": -9.2, "upper_mark_eV": -4.1}, "In 5p": {"electrons_per_atom": 2.2, "centre_eV": -3.38, "lower_mark_eV": -8.4, "upper_mark_eV": -1.4}, "Ge 4s": {"electrons_per_atom": 1.6, "centre_eV": -8.25, "lower_mark_eV": -9.2, "upper_mark_eV": -4.7}, "Ge 4p": {"electrons_per_atom": 3.7, "centre_eV": -1.94, "lower_mark_eV": -4.2, "upper_mark_eV": -0.9}}, "states_at_the_fermi_level_per_eV_per_atom": 0.009, "mean_states_per_eV_per_atom_in_ranges_from_the_fermi_level": {"−1.5 to 0 eV": 0.39, "−0.3 to 0 eV": 0.015, "0 to 0.3 eV": 0.041, "0 to 1.5 eV": 0.41}, "shares_at_the_fermi_level_percent": {"Ge 4p": 46, "Sr 4d": 25, "In 5p": 8, "In 5s": 8, "Ge 4s": 6, "the rest": 8}, "states_at_the_fermi_level_per_eV_per_atom_of_its_element": {"Sr 4d": 0.006, "In 5s": 0.004, "In 5p": 0.004, "Ge 4s": 0.001, "Ge 4p": 0.012}}, "ground_state": {"method": "r²SCAN", "program": "our DFT code", "energy_above_hull_meV_per_atom": 0, "magnetic_order": "none"}, "notes_on_the_results": {"notes": ["Within 1.5 eV of the Fermi level the density of states, per eV and atom and averaged over about 0.1 eV, is highest (1.03) at −1.25 eV. It stays above half of that from −2.12 to −0.98 eV, which reaches beyond those 1.5 eV. Within 1.5 eV of the Fermi level it is lowest (0.005) at −0.05 eV.", "The remaining notes are on the crystal's structure and ground state.", "The ground state's bands, in r²SCAN, touch or overlap only slightly, and that functional can close a real gap."]}, "run_times": {"this_property": ["Our DFT code, r²SCAN single point with density of states, 2 runs (24 atoms, 120 k-points, 504-point k-mesh for the density of states): 98 s to 1.8 min each on 16 vCPUs (AMD EPYC).", "Of these, the runs added for the analysis of the shells (methods run: r²SCAN) used 26 vCPU-minutes.", "Of these, the runs added for the analysis of the Fermi level (methods run: r²SCAN) used 29 vCPU-minutes.", "A calculation may also rest on runs that weren't added for it."]}}